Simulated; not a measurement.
{"title": "F₂ breaking the Si–Ge dimer bond of (*Ge)₂(*GeH)SiH, on Si₀.₅Ge₀.₅(100)-(2×1), with one H on each dimer atom, at site 4", "sort": "cleavage of a dimer bond", "process": "chemical etching, by neutral molecules or atoms in a vacuum, with no ions, light or solvent", "equation": "(*Ge)₂(*GeH)SiH + F₂(g) → (*Ge)₂SiHF + *GeHF", "notation": "A star marks an atom that is bound to the rest of the solid, a dot a dangling bond, and (g) one molecule or atom in the gas.", "surface": "Si₀.₅Ge₀.₅(100)-(2×1), with one H on each dimer atom.", "molecules": ["F₂, fluorine"], "series": [{"series": "A molecule breaks one of a surface atom's bonds (the proton's relay: none; the surface: Si₀.₅Ge₀.₅(100)-(2×1), with one H on each dimer atom; the site: 4; the bond: to *GeH (a dimer bond); the atom's end groups: H; the atom's bonds to the solid: 3)", "what_changes": "the etchant", "here": "F₂"}, {"series": "A molecule breaks one of a surface atom's bonds (the etchant: F₂; the proton's relay: none; the surface: Si₀.₅Ge₀.₅(100)-(2×1), with one H on each dimer atom; the site: 4; the atom's end groups: H; the atom's bonds to the solid: 3; the kind of bond: one to the solid)", "what_changes": "the bond", "here": "to *GeH (a dimer bond)"}, {"series": "A molecule breaks one of a surface atom's bonds (the etchant: F₂; the proton's relay: none; the atom's end groups: H; the atom's bonds to the solid: 3; the kind of bond: one to the solid)", "what_changes": "the surface and its site, and where an atom has unlike bonds the one that breaks", "here": "Si₀.₅Ge₀.₅(100)-(2×1), with one H on each dimer atom; site 4; (*Ge)₂(*GeH)SiH; bond to *GeH (a dimer bond)"}], "method": {"slab": "The slab was cut from the bulk crystal, with 7 atomic layers and an H-capped back. The lowest 2 layers and their H are held. For this record DFT relaxed all but the 32 held atoms of the slab's 80 (Ge₂₈Si₂₈H₂₄), in a periodic cell of 11.07 by 11.07 Å at 90° (1.22 nm²) that is 25 Å high.", "dft": "Plane-wave PAW DFT, with a cutoff of 570 eV (around which the plane waves fade out), a 2×2 mesh of k-points shifted from Γ by 0.5 and 0.5 of a step, Gaussian smearing of 0.01 eV and a dipole correction. Each gas is one molecule in a box, at the same cutoff. Structures were converged on r²SCAN+rVV10's own forces, to 0.03 eV/Å unless a doubt says otherwise, by our optimiser, in which a learned potential only chooses the next point. Each energy is then a single point with a search for lower electronic states, magnetic ones included. The values in HSE06-D3(BJ), rev-vdW-DF2, RPBE and ωB97M-V are such single points on r²SCAN+rVV10's structures, and not those methods' own minima or saddles. RPBE has no dispersion term, so can put a state that dispersion binds, as it does a large adsorbed molecule, far too high.", "search": "Paths were searched with the potential PET-MAD (PET-MAD-S 1.6, learned from r²SCAN without spin), with D3(BJ) added. From 1 choice of reacting atoms it relaxed 80 poses with the bonds half made, tried to climb from 16 of them to saddles, and drove the bonds from 26 other starts, and found 3 paths, repeats included. One of the lowest paths was then tried in DFT. A path, or another reaction altogether, may exist. Beside those counts, a second search from 40 new starts, with another learned potential, offered DFT no further path. Paths that begin after some other reaction were refused. That was so for 8 of the first search's tries, so another reaction may come first. Products with no other broken bond were also sought from every side of the bond. In a further try DFT led the etchant to the bond along 1 open line, which PET-MAD had helped to choose. On a line, one of the etchant's atoms was held near points 0.2 Å apart while the rest relaxed roughly, and was then let go. Saddles were sought freely from the humps of any line that ended as asked. Of 1 start, none gave the step's new bonds with no other change, and 1 took the etchant to another atom or bond.", "zero_point_terms": "They are harmonic, from the vibrations of 10 atoms at and around the reacting bonds, with all the others held.", "warnings": "The optimiser's points go through the program's interface for dynamics, which can warn of a trajectory's energy whenever the search jumps to an unrelated structure. A real change of electronic state at a given structure shows against its single point, and is then listed as a doubt."}, "known_errors": ["Where 17 saddles from the same search were set against experiments, mostly for small molecules on silicon and metals, r²SCAN+rVV10's energy from the gas was off by 0.38 eV on average (70% of their mean size), and too low in 16. Against seven measured activation energies of eliminations from silanes, halodisilanes and germanes in the gas, r²SCAN+rVV10 with zero-point terms was off by 0.18 eV on average (8%), and missed our mark on the changes between like reactions (0.28 eV off, or about 100% of their mean size). On those molecules ωB97M-V (7%) and CCSD(T) (5%) met our marks. The highest step of one atom's removal didn't predict the measured activation energies of eight whole etches of Si and SiO₂, and missed our mark. Three of those, all by halogens or their atoms, had a stage for which no path to a stable product was found, and the other five were off by 0.8 eV on average (about 80%).", "In a random 44 steps with a whole barrier, a harder search from another seed moved that by a mean 0.04 eV (3%), and lowered no highest saddle by over 0.05 eV, but in two it found only a barrier 0.3 or 0.5 eV (5 or 48%) higher. Of eight with a partial or stray path, it lowered one by 1.05 eV (75% of those barriers' mean). Of 11 with no barrier, it gave a saddle in one. ", "Energies are electronic ones, extrapolated to no smearing, with no zero-point, thermal or entropy terms and no spin–orbit coupling. They hold for this slab and coverage, and the slab's size wasn't varied for this case."], "doubts": ["In this step both of the molecule's halves form new bonds. A step in which one atom is taken and the rest escapes as a radical wasn't searched, and may be easier.", "The alloy is one random arrangement, with each layer half Ge and every dimer Si–Ge, whereas Ge gathers at a real face."], "reacting_bonds": {"mechanism_searched": "The reacting Si atom gains F, and the Ge atom from which it parts gains F.", "where_the_product's_search_began": "directly", "bonds_to_form": ["Si53–F81", "Ge50–F82"], "bonds_to_break": ["F81–F82", "Si53–Ge50"]}, "outcome": "No path for this step was found, so the barrier is unknown. The search ended thus: “The etchant had already reacted where the path began.” The product is the lowest that a separate search with the potential found, relaxed by DFT. That was the first search's, and a lower one was then found.", "values": [{"quantity": "barrier", "definition": "No path was found.", "eV": null}, {"quantity": "reaction energy", "definition": "The energy of the surface after the step less that of the reactants apart. It's negative where the step releases energy.", "eV": {"r²SCAN+rVV10": -7.08, "HSE06-D3(BJ)": -6.9, "rev-vdW-DF2": -6.72, "RPBE": -6.18, "ωB97M-V": -7.16}, "agreement": "The slab's 4 methods with dispersion agree on the sign, and span 0.44 eV, or 6% of r²SCAN+rVV10's value. RPBE, without dispersion, has the same sign as r²SCAN+rVV10.", "zero_point_term_to_add_eV": {"r²SCAN+rVV10": 0.08}}, {"quantity": "reaction energy to the lowest product found", "definition": "The same equation's energy, to the lowest product of a separate search over sites and conformers, which a learned potential proposed and DFT relaxed. No path to that product was calculated. This case's series take this value. Its route or site: directly. In it Ge50 is bonded to H74, F82, Si47 and Si42; Si53 is bonded to H77, F81, Ge46 and Ge45; F81 is bonded to Si53; F82 is bonded to Ge50.", "eV": {"r²SCAN+rVV10": -7.23, "HSE06-D3(BJ)": -7.05, "rev-vdW-DF2": -6.88, "RPBE": -6.31, "ωB97M-V": -7.34}, "agreement": "The slab's 4 methods with dispersion agree on the sign, and span 0.46 eV, or 6% of r²SCAN+rVV10's value. RPBE, without dispersion, has the same sign as r²SCAN+rVV10."}], "states": {"about": "All of these are r²SCAN+rVV10's, unless a key names another method. An atom's number is its place in the cell, and a bonded neighbour is any atom within about 1.3 times the sum of the covalent radii, which at a saddle can be a mere contact. Energies count from the surface before the step, with any arriving gas far away. Stiff vibrations are the harmonic ones above 1300 cm⁻¹, of the atoms around the reacting bonds alone. Bader's charges are left out where their basins were doubtful, and on a slab with covalent bonds between like atoms, where their signs can mislead. Löwdin's are on another scale, and are too positive by the electrons that their orbitals miss, as their mean shows. A slab's gap and edges are those of the whole thin slab at its k-points, surface states and underside included, so they aren't the material's own. Those points omit Γ, so they can overstate even the slab's gap, and serve only to compare states. Where a molecule has no bound empty level, its LUMO is a state of its box. The dipole is the whole cell's, and is positive where its positive end is on top.", "in_order": [{"state": "the surface before the step", "is": "a minimum", "lengths_Å": {"Si53–Ge50": 2.44}, "stiff_vibrations_per_cm": [2062, 2162], "bonded_neighbours_Å": {"Ge50": "H74 1.54, Si47 2.40, Si42 2.41, Si53 2.44", "Si53": "H77 1.49, Ge46 2.38, Ge45 2.39, Ge50 2.44"}, "loewdin_charges_e": {"Ge50": 0.02, "Si53": 0.23, "mean of all atoms": 0.03}, "gap_eV": {"r²SCAN+rVV10": 1.68, "HSE06-D3(BJ)": 2.07}, "band_edges_from_the_vacuum_eV": {"r²SCAN+rVV10": {"highest_filled": -5.06, "lowest_empty": -3.38}, "HSE06-D3(BJ)": {"highest_filled": -5.27, "lowest_empty": -3.2}}, "dipole_e_Å": 0.01}, {"state": "the arriving gas", "is": "a molecule of F₂", "lengths_Å": {"F81–F82": 1.4}, "bonded_neighbours_Å": {"F81": "F82 1.40", "F82": "F81 1.40"}, "loewdin_charges_e": {"F81": 0.02, "F82": 0.02, "mean of all atoms": 0.02}, "homo_lumo_gap_eV": {"r²SCAN+rVV10": 4.73, "HSE06-D3(BJ)": 7.19}}, {"state": "the surface after the step", "is": "a minimum", "energy_eV": -7.08, "lengths_Å": {"Si53–F81": 1.6, "Ge50–F82": 1.77, "F81–F82": 2.54, "Si53–Ge50": 4.31}, "stiff_vibrations_per_cm": [2062, 2152], "bonded_neighbours_Å": {"Ge50": "H74 1.54, F82 1.77, Si47 2.38, Si42 2.39", "Si53": "H77 1.49, F81 1.60, Ge46 2.38, Ge45 2.39", "F81": "Si53 1.60", "F82": "Ge50 1.77"}, "loewdin_charges_e": {"Ge50": 0.61, "Si53": 0.89, "F81": -0.46, "F82": -0.49, "mean of all atoms": 0.03}, "gap_eV": {"r²SCAN+rVV10": 1.67, "HSE06-D3(BJ)": 2.07}, "band_edges_from_the_vacuum_eV": {"r²SCAN+rVV10": {"highest_filled": -5.36, "lowest_empty": -3.69}, "HSE06-D3(BJ)": {"highest_filled": -5.59, "lowest_empty": -3.52}}, "dipole_e_Å": -0.2}]}, "structures": {"about": "Positions in Å of the reacting groups and the atoms that hold them, with the vacuum along +z. The minima and saddles are r²SCAN+rVV10's. The slab is periodic in its plane, so two bonded atoms may be printed a cell apart.", "the surface before the step": "Si42 6.99 6.84 13.84; Ge45 9.63 4.24 13.85; Ge46 12.35 6.99 13.92; Si47 9.78 9.61 13.91; Ge50 8.80 7.78 15.12; Si53 10.52 6.05 15.13; H74 8.37 8.15 16.55; H77 10.86 5.65 16.53", "the surface after the step": "Si42 6.91 6.86 13.82; Ge45 9.65 4.21 13.89; Ge46 12.38 6.97 13.98; Si47 9.77 9.70 13.89; Ge50 8.30 8.29 15.13; Si53 11.34 5.23 15.23; H74 7.55 9.00 16.27; H77 12.40 4.19 15.24; F81 11.04 5.43 16.79; F82 9.38 7.17 15.98"}, "run_times": ["search for the step's paths with the learned potential PET-MAD and D3(BJ), 2 runs (82 atoms): 595 to 2,854 s each on 16 vCPUs (AMD EPYC, Intel Xeon).", "starts for a second search with the learned potential PET-MAD and D3(BJ), 2 runs (82 atoms): 164 to 215 s each on 8 vCPUs (AMD EPYC, Intel Xeon).", "searches for saddles and their ends with a learned potential, and not DFT, 2 runs (82 atoms): 69 to 83 s each on one shared H100.", "r²SCAN+rVV10 relaxation, with the learned potential PET-MAD choosing the steps, 5 runs (80 to 82 atoms): 38 to 162 s each on 16 vCPUs (AMD EPYC, AMD EPYC 9755, Intel Xeon).", "r²SCAN+rVV10 single point, with a search for lower electronic states, 9 runs (80 to 82 atoms): 77 to 579 s each on 16 vCPUs (AMD EPYC, AMD EPYC 9755, Intel Xeon).", "r²SCAN+rVV10 relaxation of a molecule in the DFT code, with the learned potential PET-MAD choosing the steps (2 atoms): 16 s on 8 vCPUs (AMD EPYC).", "r²SCAN+rVV10 single point of a molecule in the DFT code, with a search for lower electronic states (2 atoms): 18 s on 8 vCPUs (AMD EPYC).", "r²SCAN+rVV10 search for saddles and their ends in the DFT code, with the learned potential PET-MAD choosing the steps, 3 runs (82 atoms): 369 to 2,078 s each on 16 vCPUs (AMD EPYC).", "search for the lowest product with the learned potential PET-MAD and D3(BJ) (82 atoms): 273 s on 16 vCPUs (AMD EPYC).", "rev-vdW-DF2 single point of a molecule in the DFT code, with a search for lower electronic states (2 atoms): 8 s on 8 vCPUs (AMD EPYC).", "RPBE single point of a molecule in the DFT code, with a search for lower electronic states (2 atoms): 5 s on 8 vCPUs (AMD EPYC).", "HSE06-D3(BJ) single point of a molecule in the DFT code, with a search for lower electronic states (2 atoms): 14 s on 8 vCPUs (AMD EPYC).", "ωB97M-V single point of a molecule in the DFT code, with a search for lower electronic states (2 atoms): 33 s on 8 vCPUs (AMD EPYC).", "rev-vdW-DF2 single point, with a search for lower electronic states, 4 runs (80 to 82 atoms): 45 to 143 s each on 16 vCPUs (AMD EPYC, Intel Xeon, Intel Xeon 6975P-C).", "RPBE single point, with a search for lower electronic states, 4 runs (80 to 82 atoms): 48 to 168 s each on 16 vCPUs (AMD EPYC, AMD EPYC 9755, Intel Xeon).", "HSE06-D3(BJ) single point, with a search for lower electronic states (80 atoms): 22 s on one H200.", "ωB97M-V single point, with a search for lower electronic states (80 atoms): 58 s on one H100.", "HSE06-D3(BJ) single point, with a search for lower electronic states, 3 runs (82 atoms): 436 to 1,188 s each on 16 vCPUs (AMD EPYC, Intel Xeon).", "ωB97M-V single point, with a search for lower electronic states, 3 runs (82 atoms): 2,196 to 4,254 s each on 16 vCPUs (AMD EPYC, AMD EPYC 9755).", "r²SCAN+rVV10 force constants by finite differences in the DFT code, 3 runs (80 to 82 atoms): 374 to 1,077 s each on 16 vCPUs (AMD EPYC, Intel Xeon, Intel Xeon 6975P-C).", "r²SCAN+rVV10 force constants by finite differences in the DFT code (2 atoms): 20 s on 8 vCPUs (AMD EPYC).", "search for open lines to the bond with the learned potential PET-MAD and D3(BJ) (82 atoms): 452 s on 16 vCPUs (AMD EPYC).", "r²SCAN+rVV10 search for a direct attack in the DFT code, with the learned potential PET-MAD choosing the steps (82 atoms): 211 s on 16 vCPUs (AMD EPYC).", "search for an intact product with the learned potential PET-MAD and D3(BJ) (82 atoms): 341 s on 16 vCPUs (AMD EPYC)."]}